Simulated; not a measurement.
{"material": "Tl(0001) on IrSi(011) (MnP structure)", "family": "metal films on silicides and a germanide", "design": {"metal": "Tl(0001)", "substrate": "IrSi(011)"}, "interface": "Tl(0001) on IrSi(011) (MnP structure)", "metal_structure": "hcp", "model": "A clean film on a clean face, at 0 K. It is strained to a common cell with at least six of its atoms to a layer, and never to a smaller one or a multiple of that, even where the two lattices match, so it usually meets the face at many different sites. The work of adhesion is the work to part them, or twice the metal's surface energy if that is less. The contact angle follows from it by the Young–Dupré equation.", "method": "r²SCAN+rVV10 with PAW at 450 eV, in the DFT code. The learned potential PET-MAD searched for the face's reconstruction and the film's placing, and DFT relaxed the lowest that it found, with the ceramic's lower half held and the film's outer layers rigid. There is no dipole correction. Each material's crystal and surface energy, and an insulator's band edges, were calculated once beforehand, and aren't among this design's timed runs.", "check_against_measurements": {"summary": "No measurement of wetting was found for these crystals, so the values are unchecked. On insulating oxides and halides, the same method's changes were 0.73 J/m² off, against 0.84 for predicting none.", "properties": {}}, "work_of_adhesion_J_per_m2": 0.94, "work_to_part_J_per_m2": 1.47, "work_to_part_before_sides_relax_J_per_m2": 1.7, "work_to_part_by_PET_MAD_J_per_m2": 1.14, "given_back_as_sides_relax_J_per_m2": {"film": 0.16, "ceramic": 0.07}, "contact_angle_degrees": 0, "metal_surface_energy_J_per_m2": 0.47, "ceramic_surface_energy_mean_of_both_faces_J_per_m2": 2.0, "first_layer_above_highest_ceramic_atom_angstrom": 2.11, "first_layer_to_nearest_ceramic_atom": {"Tl–Si": {"least_angstrom": 2.74, "mean_angstrom": 2.99, "film_atoms": 11, "film_atoms_near_the_least": 8, "near_means_within_angstrom": 0.35}, "Tl–Ir": {"least_angstrom": 2.91, "mean_angstrom": 3.21, "film_atoms": 11, "film_atoms_near_the_least": 8, "near_means_within_angstrom": 0.35}}, "in_the_top_angstrom_of_a_cell_of_the_bare_face": "2 Si and 4 Ir", "area_angstrom2": 117.1, "film_principal_strains": [0.0489, -0.0371], "angle_as_laid_between_film_shortest_in_plane_bond_and_face_shortest_repeat_degrees": 10.3, "k_mesh": [3, 2, 1], "crystals": ["IrSi is indexed in Pnma, with a = 5.536 Å, b = 3.232 Å, c = 6.268 Å, as DFT relaxed it. It started from the Crystallography Open Database's entry 1527672, which PET-MAD relaxed first."], "structure_relaxed_by_PET_MAD": {"cell_angstrom": [[5.536, 7.052, 0.0], [-11.072, 7.052, 0.0], [0.0, 0.0, 28.951]], "elements": ["Si", "Si", "Si", "Si", "Si", "Si", "Ir", "Ir", "Ir", "Ir", "Ir", "Ir", "Ir", "Ir", "Ir", "Ir", "Ir", "Ir", "Si", "Si", "Si", "Si", "Si", "Si", "Si", "Si", "Si", "Si", "Si", "Si", "Ir", "Ir", "Ir", "Ir", "Ir", "Ir", "Ir", "Ir", "Ir", "Ir", "Ir", "Ir", "Si", "Si", "Si", "Si", "Si", "Si", "Si", "Si", "Si", "Si", "Si", "Si", "Ir", "Ir", "Ir", "Ir", "Ir", "Ir", "Ir", "Ir", "Ir", "Ir", "Ir", "Ir", "Si", "Si", "Si", "Si", "Si", "Si", "Tl", "Tl", "Tl", "Tl", "Tl", "Tl", "Tl", "Tl", "Tl", "Tl", "Tl", "Tl", "Tl", "Tl", "Tl", "Tl", "Tl", "Tl", "Tl", "Tl", "Tl", "Tl", "Tl", "Tl", "Tl", "Tl", "Tl", "Tl", "Tl", "Tl", "Tl", "Tl", "Tl", "Tl", "Tl", "Tl", "Tl", "Tl", "Tl", "Tl", "Tl", "Tl", "Tl", "Tl"], "positions_angstrom": [[-6.53, 5.687, 5.501], [-6.53, 12.739, 5.501], [-0.994, 5.687, 5.501], [-1.772, 9.214, 5.5], [-7.308, 9.214, 5.5], [-1.772, 2.162, 5.5], [-5.492, 7.713, 6.12], [0.044, 0.661, 6.12], [0.044, 7.713, 6.12], [-2.808, 11.24, 6.122], [2.728, 4.188, 6.122], [-2.808, 4.188, 6.122], [-5.612, 3.663, 6.328], [-5.612, 10.715, 6.328], [-0.076, 3.663, 6.328], [-2.688, 7.189, 6.325], [-8.224, 7.189, 6.325], [2.848, 7.189, 6.325], [-4.483, 12.761, 6.996], [1.053, 5.709, 6.996], [-4.483, 5.709, 6.996], [-3.817, 9.235, 6.997], [-9.353, 9.235, 6.997], [1.719, 9.235, 6.997], [-1.02, 7.21, 8.15], [-6.556, 7.21, 8.15], [4.516, 7.21, 8.15], [-1.746, 10.736, 8.152], [-7.282, 10.736, 8.152], [-1.746, 3.684, 8.152], [-5.526, 9.244, 8.902], [0.01, 2.192, 8.902], [0.01, 9.244, 8.902], [-8.314, 5.718, 8.902], [2.758, 5.718, 8.902], [-2.778, 5.718, 8.902], [-5.539, 5.229, 9.128], [-5.544, 12.282, 9.13], [-0.004, 5.23, 9.122], [-2.763, 8.751, 9.128], [-8.298, 8.755, 9.126], [2.776, 8.754, 9.129], [-4.502, 7.249, 9.93], [-10.039, 7.25, 9.92], [1.051, 7.246, 9.93], [-3.807, 10.775, 9.927], [1.733, 3.728, 9.92], [-3.803, 3.723, 9.924], [-7.269, 5.184, 11.04], [3.789, 5.194, 11.055], [-1.731, 5.189, 11.017], [-1.036, 8.709, 11.018], [-6.571, 8.712, 11.034], [-1.027, 1.665, 11.047], [-5.495, 10.751, 11.769], [0.048, 3.705, 11.77], [-5.492, 3.701, 11.766], [-2.806, 7.23, 11.778], [-8.349, 7.226, 11.754], [2.722, 7.233, 11.8], [-5.556, 6.681, 11.964], [-5.56, 13.736, 11.961], [-0.02, 6.661, 11.955], [-2.74, 10.191, 11.948], [-8.289, 10.2, 11.951], [-2.742, 3.165, 11.968], [-4.543, 8.729, 12.659], [0.981, 1.682, 12.677], [0.966, 8.729, 12.613], [-3.755, 12.25, 12.635], [1.795, 5.195, 12.695], [-3.746, 5.216, 12.644], [-2.024, 13.842, 14.574], [2.258, 17.556, 15.001], [1.264, 14.112, 15.07], [-4.565, 16.152, 15.449], [-5.775, 13.028, 14.822], [-1.267, 17.053, 14.504], [-6.851, 18.573, 14.399], [-7.991, 15.446, 14.615], [-3.728, 19.495, 15.482], [-10.993, 17.959, 14.748], [-6.652, 21.85, 14.542], [-0.552, 14.923, 17.866], [-1.429, 11.696, 17.856], [3.056, 15.571, 17.886], [-2.981, 17.457, 17.996], [-3.944, 14.082, 17.866], [0.465, 18.046, 17.793], [-5.655, 20.101, 17.957], [-6.575, 16.903, 17.903], [-1.917, 20.742, 17.933], [-9.042, 19.344, 17.847], [-10.001, 16.116, 17.605], [-2.266, 13.76, 20.692], [2.264, 17.607, 20.692], [1.257, 14.401, 20.692], [-4.782, 16.325, 20.692], [-5.789, 13.119, 20.692], [-1.259, 16.966, 20.692], [-7.298, 18.889, 20.692], [-8.305, 15.684, 20.692], [-3.776, 19.53, 20.692], [-10.821, 18.248, 20.692], [-6.292, 22.094, 20.692], [-0.756, 15.042, 23.451], [-1.762, 11.837, 23.451], [2.767, 15.684, 23.451], [-3.272, 17.607, 23.451], [-4.279, 14.401, 23.451], [0.251, 18.248, 23.451], [-5.789, 20.171, 23.451], [-6.795, 16.966, 23.451], [-2.266, 20.812, 23.451], [-9.312, 19.53, 23.451], [-10.318, 16.325, 23.451]]}, "structure_relaxed_by_DFT": {"cell_angstrom": [[5.536, 7.052, 0.0], [-11.072, 7.052, 0.0], [0.0, 0.0, 28.951]], "elements": ["Si", "Si", "Si", "Si", "Si", "Si", "Ir", "Ir", "Ir", "Ir", "Ir", "Ir", "Ir", "Ir", "Ir", "Ir", "Ir", "Ir", "Si", "Si", "Si", "Si", "Si", "Si", "Si", "Si", "Si", "Si", "Si", "Si", "Ir", "Ir", "Ir", "Ir", "Ir", "Ir", "Ir", "Ir", "Ir", "Ir", "Ir", "Ir", "Si", "Si", "Si", "Si", "Si", "Si", "Si", "Si", "Si", "Si", "Si", "Si", "Ir", "Ir", "Ir", "Ir", "Ir", "Ir", "Ir", "Ir", "Ir", "Ir", "Ir", "Ir", "Si", "Si", "Si", "Si", "Si", "Si", "Tl", "Tl", "Tl", "Tl", "Tl", "Tl", "Tl", "Tl", "Tl", "Tl", "Tl", "Tl", "Tl", "Tl", "Tl", "Tl", "Tl", "Tl", "Tl", "Tl", "Tl", "Tl", "Tl", "Tl", "Tl", "Tl", "Tl", "Tl", "Tl", "Tl", "Tl", "Tl", "Tl", "Tl", "Tl", "Tl", "Tl", "Tl", "Tl", "Tl", "Tl", "Tl", "Tl", "Tl"], "positions_angstrom": [[-6.53, 5.687, 5.501], [-6.53, 12.739, 5.501], [-0.994, 5.687, 5.501], [-1.772, 9.214, 5.5], [-7.308, 9.214, 5.5], [-1.772, 2.162, 5.5], [-5.492, 7.713, 6.12], [0.044, 0.661, 6.12], [0.044, 7.713, 6.12], [-2.808, 11.24, 6.122], [2.728, 4.188, 6.122], [-2.808, 4.188, 6.122], [-5.612, 3.663, 6.328], [-5.612, 10.715, 6.328], [-0.076, 3.663, 6.328], [-2.688, 7.189, 6.325], [-8.224, 7.189, 6.325], [2.848, 7.189, 6.325], [-4.483, 12.761, 6.996], [1.053, 5.709, 6.996], [-4.483, 5.709, 6.996], [-3.817, 9.235, 6.997], [-9.353, 9.235, 6.997], [1.719, 9.235, 6.997], [-1.02, 7.21, 8.15], [-6.556, 7.21, 8.15], [4.516, 7.21, 8.15], [-1.746, 10.736, 8.152], [-7.282, 10.736, 8.152], [-1.746, 3.684, 8.152], [-5.526, 9.244, 8.902], [0.01, 2.192, 8.902], [0.01, 9.244, 8.902], [-8.314, 5.718, 8.902], [2.758, 5.718, 8.902], [-2.778, 5.718, 8.902], [-5.546, 5.243, 9.134], [-5.553, 12.298, 9.146], [-0.01, 5.244, 9.137], [-2.759, 8.766, 9.148], [-8.294, 8.768, 9.132], [2.779, 8.77, 9.146], [-4.492, 7.26, 9.904], [-10.033, 7.267, 9.894], [1.055, 7.258, 9.898], [-3.824, 10.79, 9.896], [1.722, 3.739, 9.891], [-3.81, 3.739, 9.894], [-7.289, 5.202, 11.035], [3.765, 5.208, 11.057], [-1.757, 5.211, 11.021], [-1.035, 8.729, 11.022], [-6.558, 8.729, 11.028], [-1.026, 1.681, 11.052], [-5.5, 10.776, 11.77], [0.042, 3.733, 11.763], [-5.492, 3.732, 11.745], [-2.819, 7.261, 11.794], [-8.366, 7.26, 11.733], [2.712, 7.258, 11.799], [-5.583, 6.7, 11.918], [-5.586, 13.743, 11.918], [-0.044, 6.688, 11.912], [-2.738, 10.221, 11.904], [-8.276, 10.215, 11.919], [-2.741, 3.18, 11.94], [-4.544, 8.752, 12.651], [0.986, 1.698, 12.655], [0.969, 8.75, 12.603], [-3.776, 12.28, 12.622], [1.765, 5.214, 12.668], [-3.779, 5.237, 12.632], [-2.093, 13.832, 14.523], [2.194, 17.474, 14.926], [1.107, 14.016, 15.025], [-4.519, 16.247, 15.361], [-5.676, 13.129, 14.834], [-1.298, 17.166, 14.449], [-6.858, 18.493, 14.368], [-7.921, 15.467, 14.545], [-3.758, 19.666, 15.39], [-11.089, 17.81, 14.69], [-6.787, 21.729, 14.454], [-0.514, 14.948, 17.736], [-1.391, 11.693, 17.61], [3.094, 15.529, 17.657], [-2.893, 17.513, 17.761], [-3.881, 14.109, 17.665], [0.549, 18.069, 17.692], [-5.648, 20.123, 17.822], [-6.535, 16.925, 17.707], [-1.824, 20.767, 17.714], [-9.033, 19.313, 17.704], [-9.91, 16.109, 17.388], [-2.227, 13.708, 20.419], [2.303, 17.555, 20.419], [1.296, 14.35, 20.419], [-4.743, 16.273, 20.419], [-5.75, 13.067, 20.419], [-1.22, 16.914, 20.419], [-7.259, 18.837, 20.419], [-8.266, 15.632, 20.419], [-3.736, 19.478, 20.419], [-10.782, 18.196, 20.419], [-6.253, 22.042, 20.419], [-0.717, 14.99, 23.177], [-1.723, 11.785, 23.177], [2.806, 15.632, 23.177], [-3.233, 17.555, 23.177], [-4.24, 14.35, 23.177], [0.29, 18.196, 23.177], [-5.75, 20.119, 23.177], [-6.756, 16.914, 23.177], [-2.227, 20.76, 23.177], [-9.272, 19.478, 23.177], [-10.279, 16.273, 23.177]]}, "work_of_adhesion_is_capped": "The calculated work to part is larger than the metal's own work of cohesion, so the work of adhesion is the latter. The work to part is the interface's, and a margin of under about 0.1 J/m² doesn't settle which would break first.", "run_times": ["search of a film's placings with PET-MAD (116 atoms): 82 s on 16 vCPUs (AMD EPYC).", "r²SCAN+rVV10 relaxation of a slab, 5 runs (44 to 116 atoms): 81 to 312 s each on 16 vCPUs (AMD EPYC, Intel Xeon)."]}